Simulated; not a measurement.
{"what": "Modifying a surface, as before an etch: added HBr, on bare rutile TiO₂(110)", "coverage": "6 HBr molecules in the cell, which is 5.2 per nm², or 1 for each (1×1) cell of the unreconstructed face", "series": "The coverage changes, through 1, 2, 3, 4, 6 and 9 in the cell.", "method": "Plane-wave PAW DFT in our DFT code, with a smooth cutoff centred on 570 eV, a Γ-centred 2×2 mesh, a dipole correction, and Gaussian smearing of 0.02 eV, extrapolated to zero. Slabs and gases were relaxed in r²SCAN+rVV10. RPBE, rev-vdW-DF2 and HSE06 are single points on the r²SCAN+rVV10 structures and lattice, and of those only rev-vdW-DF2 has dispersion. The cell keeps the untreated lattice, so a modified layer can be strained. Energies have no zero-point, thermal or spin–orbit terms, and none is a barrier. Each slab's energy had a search for lower electronic states, spin-polarised ones included (a lighter one in HSE06). Each gas is the lowest of a few shapes, in each functional's own lowest spin, which needn't be the measured ground state.", "starting_surface": "Ti₃₆H₁₂O₇₈, over 114.8 Å². The slab was cut from the bulk crystal, with 3 trilayers, of which the lowest is held. Its back has split water, which stands in for the crystal below. Binding on this face swings with the number of layers. On the bare slab, split water is bound about 0.1 eV (8%) more strongly than the mean for six and seven layers, and NH₃ within 2% of it. The slab's highest filled level lies in its lower half, about 0.3 eV inside the upper half's gap.", "search": "Basin hopping with short anneals, on the learned potentials PET-MAD-XS and PET-MAD-S (1.6), which have no spin, tried 15,887 structures, with the added atoms on the surface, in its bonds and beneath it. The lowest structures at a lower coverage (repeated at other sites), at a neighbouring coverage (after a further search) and with other added elements were also tried here, first on a learned potential. The structure shown was missed by this coverage's own search, and made from the lowest with another element in the added one's place. The surface's own atoms could move, but none was added or lost. A structure didn't count if a molecule had come off (but for a hydride that hydrogen bonds hold), if two like added atoms had bonded, if one lay among the held atoms, or if it stood over 6 Å above the starting top. DFT calculated 18 of them and relaxed 15, with PET-MAD-S choosing the optimiser's steps. The lowest in this cell needn't be the real surface's form, nor one that it can reach.", "known_errors": "This surface's values haven't been checked against measurements. On elemental metals, r²SCAN+rVV10 overbound 14 measured adatoms by a mean 12% of their bonds (0.41 eV), and RPBE erred by 5%. Against nine measured enthalpies of reactions among main-group gases, the bare electronic energies were off by a mean 2% (0.16 eV) in r²SCAN+rVV10, 8% in RPBE, 5% in rev-vdW-DF2 and 2% in HSE06. Against four of tungsten's fluorides, which also lack spin–orbit coupling, r²SCAN+rVV10 overbound by a mean 7% (0.9 eV). Removal energies haven't been checked against measurements, and aren't etch rates. They can jump by several eV between coverages, with how well the hole heals. Of about 1,600 whose remaining atoms another calculation also reached, a fifth were over 10% lower with the rest in its lowest known form. RPBE's removal energies can be far below the others'. In one test each on Si, TiN and HfO₂, relaxing the slabs in RPBE at its own volume raised them by 1, 5 and 19% (up to 0.65 eV), which closed under a fifth of that difference. A second search, twice as hard and from another seed, ended over 0.05 eV a cell above or below the first in 3 of 78 plain overlayers, and in 33 of 76 rebuilt layers. Those 33 differed by a median 3% of the mean reaction energy (0.04 eV), and four by over 10%. On the same structures and one k-point, VASP differed from our DFT code by a mean 0.7% in both 173 reaction energies (0.01 eV) and 100 removal energies (0.03 eV). Lower structures can still have been missed. A rebuilt layer's shift of levels depends on the structure that its search ended in, which all the methods share. In 76 such layers a second search moved it by a mean 22% (0.24 eV) in r²SCAN+rVV10, and by up to 2 eV, with a change of sign. It moved 78 plain overlayers' shifts by a mean 4%, and seven of those by 0.05 to 0.5 eV.", "lowest_structure_in_r²SCAN+rVV10": "Back bonds broken in the cell: 4. Added atoms that lie beneath a neighbour, other than H on N, O or a halogen: 0. Still whole: 0 of the 6 HBr. New bonds among the surface's own atoms: 2 Ti–O. Formed, and still on the surface: 2 H₂O (2 bonded to an atom of the surface).", "reaction_energies_eV (negative is downhill)": [{"reaction": "HBr(g) → HBr(surface, split or whole)", "mean_from_the_starting_surface": {"r²SCAN+rVV10": -1.16, "RPBE": -0.18, "rev-vdW-DF2": -0.97, "HSE06": -0.75}, "methods_on_its_sign": "they agree", "mean_from_4_to_6_in_the_cell": {"r²SCAN+rVV10": -0.74, "RPBE": 0.4, "rev-vdW-DF2": -0.56, "HSE06": -0.25}}], "taking_off_an_atom": {"about": "The energy to take one atom of the surface into the gas, alone or with ligands from within 5 Å. PET-MAD-S ranked up to 12 unlike atoms that have enough within that reach, mostly with only their own and the nearest others, and DFT relaxed what the easiest of those left behind. That had no further search, so each value is an upper bound on its reaction's energy in this cell. A lone atom was taken from a modified site. Bonds and moves are net changes, since a like atom can drop into the hole. Only these products were tried.", "from_this_surface": [{"leaves_as": "TiBr₄(g)", "its_unpaired_electrons_in_r²SCAN+rVV10": 0, "energy_eV": {"r²SCAN+rVV10": 3.73, "RPBE": -0.82, "rev-vdW-DF2": 2.93, "HSE06": 1.89}, "methods_on_the_sign": "they disagree, though the two with dispersion agree", "bonds_cut": {"Ti–O": 5, "Ti–Br": 4}, "its_ligands": "It had 1 of its 4 ligands, and took 3 from other atoms.", "atoms_tried": 5, "largest_move_of_the_rest_Å": 1.5, "with_the_rest_in_its_lowest_known_form": {"about": "Another calculation reached a lower structure of the remaining atoms, by taking TiBr₄ off the surface with added HBr (6 in the cell), in another structure of that surface. Getting there from this one may take several hops, which weren't calculated.", "energy_eV": {"r²SCAN+rVV10": 3.47, "RPBE": -0.87, "rev-vdW-DF2": 2.77, "HSE06": 1.68}}}, {"leaves_as": "H₂O(g)", "its_unpaired_electrons_in_r²SCAN+rVV10": 0, "energy_eV": {"r²SCAN+rVV10": 1.15, "RPBE": 0.15, "rev-vdW-DF2": 0.94, "HSE06": 0.79}, "methods_on_the_sign": "they agree", "bonds_cut": {"Ti–O": 1}, "its_ligands": "It had 2 of its 2 ligands already.", "atoms_tried": 10, "largest_move_of_the_rest_Å": 0.3}]}, "the_modified_layer": {"about": "All in r²SCAN+rVV10, as means over each group. For the surface's own atoms, two numbers are the values before and after the modification. Bonds are judged by distance. A back bond joins two of the starting surface's atoms, other than H and terminal groups, and counts as broken once it's 25% longer or another atom has gone into it. ICOHP (more negative for a stronger covalent bond, and not a bond energy) and the bond order ICOBI come from our DFT code's own, still provisional projection, and compare only between bonds of the same elements. Bader's charges are left out where their basins are in doubt. Löwdin's depend on the projection, and show only trends.", "added_atoms": [{"atoms": "4 Br, bonded to 1 Ti", "height_over_those_Å": 2.56, "Bader_charge_e": -0.54, "Löwdin_charge_e": -0.31, "Br–Ti": {"length_Å": 2.58, "range_Å": [2.5, 2.66], "ICOHP_eV": -2.91, "ICOBI": 0.64}}, {"atoms": "2 Br, bonded to 2 Ti", "height_over_those_Å": 2.06, "Bader_charge_e": -0.52, "Löwdin_charge_e": -0.22, "Br–Ti": {"length_Å": 2.579, "range_Å": [2.54, 2.62], "ICOHP_eV": -2.63, "ICOBI": 0.51}}, {"atoms": "6 H, bonded to 1 O", "height_over_those_Å": 0.56, "Bader_charge_e": 0.61, "Löwdin_charge_e": 0.37, "H–O": {"length_Å": 0.99, "ICOHP_eV": -8.63, "ICOBI": 0.68}}], "lowest_and_highest_added_atom_over_the_starting_top_Å": [0.65, 1.31], "mean_distance_to_the_nearest_like_added_atom_Å": {"Br": 3.36, "H": 2.18}, "the_surface's_atoms": [{"atoms": "2 O, bonded to 1 H of the added atoms", "rise_Å": -0.04, "Bader_charge_e": [-1.04, -1.22], "change_of_Löwdin_charge_e": -0.09, "back_bonds_an_atom": {"before": 2.0, "kept": 2.0}, "kept_back_bonds": {"to": "Ti", "length_Å": [1.818, 1.963], "ICOHP_eV": [-6.06, -3.99], "ICOBI": [0.989, 0.565]}}, {"atoms": "2 O, bonded to 2 H of the added atoms", "rise_Å": 0.64, "Bader_charge_e": [-1.04, -1.24], "change_of_Löwdin_charge_e": -0.07, "back_bonds_an_atom": {"before": 2.0, "kept": 0.0, "broken": 2.0, "new": {"Ti": 1.0}}}, {"atoms": "8 Ti, bonded to 1 Br of the added atoms", "rise_Å": -0.04, "Bader_charge_e": [2.33, 2.3], "change_of_Löwdin_charge_e": -0.08, "back_bonds_an_atom": {"before": 5.5, "kept": 5.0, "broken": 0.5}, "kept_back_bonds": {"to": "O", "length_Å": [1.961, 1.947], "ICOHP_eV": [-4.24, -4.29], "ICOBI": [0.636, 0.634]}}], "broken_back_bonds_in_the_cell": 4}, "levels_eV": {"about": "The edges are the highest filled and lowest empty levels on the mesh, from the vacuum over the top face. The whole slab's are often states of its untreated back, so the upper half's take only levels with a third or more of their weight above about the starting slab's middle, and can jump by 1 eV or more as a level crosses that share. They are a thin slab's, which may be surface states, and aren't the bulk's ionisation energy or electron affinity.", "edges": {"r²SCAN+rVV10": {"before": {"whole_slab": [-7.53, -5.29], "upper_half": [-7.93, -5.29]}, "after": {"whole_slab": [-6.92, -5.8], "upper_half": [-6.92, -5.63]}}, "HSE06": {"before": {"whole_slab": [-8.27, -4.87], "upper_half": [-8.65, -4.87]}, "after": {"whole_slab": [-7.35, -5.44], "upper_half": [-7.35, -5.26]}}}, "rise_of_the_vacuum_level_over_the_held_atoms'_potential": {"r²SCAN+rVV10": 0.58, "RPBE": 0.59, "rev-vdW-DF2": 0.45, "HSE06": 0.62}}, "other_structures": {"others_that_r²SCAN+rVV10_relaxed_to_within_0.01_to_0.2_eV_a_cell": 1, "some_with_other_sites_or_bonds (which needn't be the next lowest)": [{"r²SCAN+rVV10_energy_above_this_one_eV_a_cell": 1.01, "added_atoms": "6 Br bonded to 1 Ti; 6 H bonded to 1 O. Broken bonds of the surface's own: 0."}, {"r²SCAN+rVV10_energy_above_this_one_eV_a_cell": 1.11, "added_atoms": "6 Br bonded to 1 Ti; 6 H bonded to 1 O. Broken bonds of the surface's own: 1."}]}, "structure": {"about": "Relaxed in r²SCAN+rVV10, in Cartesian Å, and without its 84 deepest atoms.", "cell": [[10.972, 0.0, 0.0], [3.312, 10.46, 0.0], [0.0, 0.0, 30.0]], "added": ["Br 9.22 7.23 13.39", "Br 12.24 8.44 13.39", "Br 4.69 3.77 13.36", "Br 2.49 1.44 13.36", "H 0.70 0.43 13.21", "H 6.48 4.77 13.21", "H 13.68 9.88 13.21", "H 7.79 5.78 13.21", "Br 11.47 4.40 12.82", "Br 6.67 0.81 12.82", "H 2.44 6.71 12.73", "H 8.05 8.96 12.73"], "others": ["O 10.88 0.11 12.72", "O 7.27 5.10 12.71", "O 7.61 9.52 12.04", "O 2.87 6.15 12.04", "O 5.24 7.84 12.00", "O 9.07 2.61 12.00", "Ti 2.39 1.72 10.88", "Ti 4.78 3.48 10.88", "Ti 7.95 1.79 10.86", "Ti 10.20 3.42 10.86", "Ti 4.14 6.99 10.85", "Ti 6.35 8.68 10.85", "O 2.82 3.62 10.83", "O 4.35 1.59 10.82", "O 10.00 8.87 10.81", "O 11.46 6.80 10.80", "O 11.46 1.91 10.80", "O 6.69 3.30 10.79", "O 9.02 0.11 10.79", "O 9.13 5.10 10.79", "O 5.24 5.38 10.76", "O 5.25 10.29 10.76", "Ti 11.93 8.69 10.76", "Ti 9.53 6.98 10.76", "O 7.58 7.09 10.75", "O 2.91 8.58 10.75", "Ti 7.18 5.22 10.69", "Ti 3.31 10.44 10.69", "Ti 1.73 5.24 10.67", "Ti 8.76 10.42 10.67", "O 6.68 0.84 9.56", "O 11.47 4.36 9.56", "O 9.08 2.60 9.51", "O 2.88 6.07 9.49", "O 7.61 9.59 9.49", "O 5.25 7.83 9.47", "O 4.77 3.49 8.83", "O 2.41 1.72 8.83", "O 11.93 8.69 8.82", "O 9.53 6.99 8.82", "O 10.97 0.02 8.80", "O 7.18 5.20 8.80"]}, "run_times": ["r²SCAN+rVV10 relaxation of the starting surface in our DFT code, with other functionals' single points (126 atoms): 2,396 s on 16 vCPUs (Intel Xeon).", "r²SCAN+rVV10 relaxations of a gas in our DFT code, with other functionals' single points, 3 runs (2 to 5 atoms): 189 to 800 s each on 8 vCPUs (AMD EPYC).", "relaxations with the treatment undone, on the learned potential PET-MAD-S (1.6): 31 s on 16 vCPUs (AMD EPYC 9755).", "HSE06 single points in our DFT code, from r²SCAN+rVV10's states (126 atoms): 1,237 s on 32 vCPUs (Intel Xeon).", "basin hopping on the learned potentials PET-MAD-XS and PET-MAD-S (1.6), 4 runs (138 atoms): 2,209 to 4,002 s each on 16 vCPUs (AMD EPYC, Intel Xeon).", "r²SCAN+rVV10 relaxations of a coverage's candidates in our DFT code, with other functionals' single points, 2 runs (138 atoms): 1,015 to 13,178 s each on 16 vCPUs (AMD EPYC, Intel Xeon).", "relaxations with a learned potential, and not DFT, 4 runs (138 atoms): 2 to 8 s each on one shared H100.", "r²SCAN+rVV10 relaxations of the surfaces that products leave behind, in our DFT code, with other functionals' single points (135 atoms): 1,413 s on 16 vCPUs (AMD EPYC).", "HSE06 single points in our DFT code, from r²SCAN+rVV10's states (138 atoms): 129 s on one H100."]}